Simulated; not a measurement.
{"material": "amorphous SiO₂/largely crystalline HfO₂ with an oxide layer of 75% Ba and 25% Mg", "family": "dipole layers between amorphous silica and largely crystalline hafnia", "design": {"dopant": "Ba", "codopant": "Mg", "share": 25}, "added_cations_1e14_per_cm2": {"Ba": 5.44, "Mg": 1.81}, "method": "Learned potentials made this structure. NEP89 quenched the two films, and PET-MAD relaxed them, and then, with every mass set to 25 u, melted the middle of the stack at 5000 K, held it at 3200 K for 4.5 ps, cooled it to 1400 K in 9 ps and then to 100 K, and relaxed it. r²SCAN at 500 eV (PAW, Γ point, dipole correction) then relaxed it for up to 12 steps, towards 0.12 eV/Å. Atoms tagged 0 stayed where the potentials put them, and those tagged 2 moved as one body. The undoped stacks' and crystalline oxides' values were calculated beforehand in the DFT code, with the same PAW files. A threshold shift is the vacuum step of a blank, which is the same stack with a layer of HfO₂, less this stack's.", "check_against_measurements": "This method missed its check: for six elements, differences between mean shifts were 0.32 V off, where 0.25 was allowed and predicting no change gives 0.44. That supports a large change's direction, and not its size. The other quantities are unchecked. No measured shift was compared for Ba.", "limits": "There is no silicon channel, gate metal or fixed charge, and the layer was put at the interface by hand. The potentials have no explicit long-range electrostatics. PET-MAD's energies favour large dipoles more than r²SCAN's do, so it probably exaggerates differences between layers. The slab's free faces can set its gap. The melt's height is fixed by an assumed volume for each oxide, which the added thickness mostly repeats.", "note": "This is one small glass. Its step scatters from glass to glass by 0.6 to 1.2 V, depending on the layer, so only the mean of many is a prediction. A state's shares are as the DFT code divides it among the atoms, and another division would give other shares.", "zero_of_the_shifts": "The blank only adds HfO₂ to HfO₂, which should shift nothing, yet its vacuum step lies 0.26 ± 0.05 V from that of the stack with no layer, for an unknown cause. So the zero of these shifts is unsure by about that much, and those from the blank were mostly more negative than the measured ones.", "threshold_shift_of_all_cells_V": {"mean": -1.314, "standard_error": 0.082, "cells": 126, "mean_from_the_stack_with_no_layer": -1.048}, "r2SCAN": {"vacuum_step_hafnia_less_silica_eV": -1.164, "slab_gap_eV": 3.521, "highest_filled_state_shares": {"O": 0.89, "Si": 0.0, "Hf": 0.0, "Ba": 0.08, "Mg": 0.02}, "lowest_empty_state_shares": {"O": 0.41, "Si": 0.0, "Hf": 0.58, "Ba": 0.01, "Mg": 0.0}, "threshold_shift_V": -0.665, "largest_force_left_eV_per_angstrom": 0.119, "dopants": {"Ba": {"effective_coordination_number": 5.56, "oxygen_bond_angstrom": 2.697, "share_of_its_oxygens_on_Si": 0.52, "share_of_its_oxygens_on_Hf": 0.48}, "Mg": {"effective_coordination_number": 3.41, "oxygen_bond_angstrom": 1.948, "share_of_its_oxygens_on_Si": 0.86, "share_of_its_oxygens_on_Hf": 0.0}}, "Si_O_Si_bridges": 42, "oxygens_on_one_Si": 12, "O_O_bonds": 0}, "structure_from_the_learned_potentials": {"cell_angstrom": [10.5, 10.5, 29.0], "elements": "O O Si O O Si O O O O Si Si O Si O O Si Si Si O Si O O O Si Si O O O O Si Si O O O O Si O O O O O Si O Si Si O Si O O O O Si O O O O O O O O Si O Si Si Si O O Si O O O O O Hf O O O O O O Hf Hf Hf Hf O Hf Hf O O O O O O O Hf O Hf O O O O O O Hf O Hf Hf O O Hf O Hf O O O O O Hf Hf Hf O O Hf O O O Hf O O O Hf Hf O O Hf O O O O Hf Hf O O Ba Ba O O O O O Mg O Ba Ba Ba Mg O Ba O", "tags": "1001110011011110011100101001010001101000000101000011000101100111111101012112212121111221111122222121122112221122212211111111222211122122121122221111111111111111", "positions_angstrom": [[1.56, 6.71, 17.285], [4.109, 6.675, 7.244], [1.584, 4.051, 7.767], [8.97, 8.301, 14.113], [7.792, 5.779, 10.562], [1.506, 4.548, 10.89], [2.352, 7.379, 5.491], [8.678, 5.124, 7.384], [3.373, 1.778, 10.196], [8.886, 3.608, 9.486], [1.629, 8.667, 6.212], [1.077, 6.148, 15.832], [10.066, 5.604, 16.208], [2.053, 8.441, 9.381], [7.258, 1.459, 11.141], [1.655, 8.47, 7.838], [7.398, 9.168, 8.3], [1.704, 0.485, 13.921], [6.711, 10.456, 10.822], [3.335, 7.905, 12.302], [3.836, 0.393, 6.069], [2.869, 3.189, 7.299], [2.975, 0.094, 14.8], [0.127, 3.354, 7.603], [3.569, 6.793, 11.176], [7.943, 5.652, 6.02], [7.91, 9.407, 5.2], [0.902, 8.388, 10.461], [6.96, 10.434, 7.38], [3.15, 7.25, 9.68], [5.672, 6.67, 7.664], [6.789, 10.482, 5.759], [5.194, 10.15, 5.519], [2.881, 9.828, 9.69], [2.143, 0.617, 12.288], [5.534, 3.272, 6.426], [10.406, 8.681, 14.708], [0.074, 8.82, 5.724], [6.182, 8.06, 8.36], [6.534, 6.389, 6.333], [7.602, 4.289, 5.148], [2.514, 9.981, 5.817], [3.943, 3.288, 6.07], [5.358, 0.12, 9.928], [9.007, 8.393, 5.926], [2.87, 2.033, 11.743], [3.984, 0.674, 7.675], [2.973, 6.073, 6.238], [8.116, 2.613, 7.051], [3.692, 1.853, 5.315], [10.458, 5.118, 11.131], [1.756, 4.377, 9.335], [9.042, 3.619, 7.899], [3.614, 4.779, 5.416], [7.008, 1.477, 5.115], [5.128, 6.241, 11.066], [8.846, 6.849, 5.373], [2.626, 5.488, 11.571], [6.707, 2.79, 13.446], [8.65, 8.45, 7.524], [5.913, 5.393, 8.632], [3.916, 0.501, 9.313], [8.534, 3.664, 11.965], [8.956, 4.629, 10.731], [7.064, 2.86, 11.907], [6.2, 5.32, 10.261], [0.943, 7.398, 14.764], [6.132, 3.835, 10.932], [7.038, 2.917, 5.885], [7.738, 9.678, 9.788], [1.665, 5.462, 6.989], [3.912, 2.469, 12.843], [0.434, 5.937, 23.879], [1.152, 0.883, 18.116], [2.536, 4.152, 19.784], [8.074, 7.678, 21.87], [5.354, 0.683, 22.065], [9.141, 0.795, 18.228], [8.118, 2.427, 23.824], [3.912, 9.486, 20.231], [0.428, 2.437, 23.884], [5.192, 9.592, 18.249], [2.761, 7.645, 19.75], [10.474, 5.763, 18.368], [5.043, 5.737, 18.252], [0.427, 9.44, 23.885], [6.826, 4.178, 23.452], [8.13, 7.719, 19.811], [9.281, 9.525, 20.163], [4.169, 7.713, 18.323], [3.847, 0.672, 18.16], [5.049, 2.495, 16.344], [8.074, 4.176, 21.866], [8.118, 9.424, 23.83], [5.353, 4.183, 22.062], [1.576, 7.688, 23.456], [0.104, 0.685, 22.068], [2.591, 0.662, 19.72], [2.824, 7.694, 21.869], [6.811, 6.313, 19.246], [0.86, 1.735, 14.422], [8.074, 0.675, 21.872], [5.353, 7.686, 22.064], [5.17, 6.014, 16.368], [5.262, 2.433, 18.333], [0.101, 7.688, 22.069], [4.238, 2.434, 22.351], [6.824, 7.679, 23.454], [6.782, 9.216, 19.528], [6.294, 6.902, 13.95], [1.574, 0.688, 23.459], [8.123, 5.922, 23.825], [9.489, 2.432, 22.353], [9.458, 7.69, 18.259], [5.677, 2.431, 23.879], [2.87, 9.439, 23.829], [3.931, 2.384, 20.146], [10.364, 9.353, 16.186], [7.747, 4.216, 19.706], [10.385, 9.658, 18.176], [10.427, 2.427, 18.756], [1.399, 2.395, 20.148], [5.67, 9.16, 16.426], [7.755, 0.685, 19.723], [2.825, 4.186, 21.866], [2.875, 5.938, 23.82], [2.872, 2.441, 23.827], [9.491, 5.932, 22.352], [9.148, 4.082, 18.293], [6.373, 4.148, 18.217], [3.972, 5.863, 20.208], [9.487, 9.435, 22.356], [6.823, 0.678, 23.456], [9.168, 2.412, 20.285], [5.681, 5.932, 23.876], [4.242, 5.935, 22.347], [9.218, 5.886, 20.2], [0.103, 4.183, 22.068], [1.137, 3.988, 18.188], [1.495, 9.198, 19.346], [1.579, 4.186, 23.454], [4.237, 9.435, 22.354], [5.676, 9.431, 23.882], [2.824, 0.692, 21.872], [3.906, 7.892, 15.009], [4.989, 4.602, 14.129], [6.716, 2.447, 19.985], [6.426, 0.764, 18.175], [1.445, 6.01, 19.806], [3.781, 4.109, 18.221], [1.949, 5.01, 15.107], [1.822, 9.136, 11.936], [0.74, 9.644, 13.635], [2.566, 2.574, 16.247], [10.195, 3.83, 14.019], [5.566, 0.751, 14.56], [7.378, 8.074, 12.939], [6.595, 9.652, 12.194], [7.542, 7.111, 16.066], [1.591, 3.114, 11.651]]}, "structure_after_r2SCAN": {"cell_angstrom": [10.5, 10.5, 29.0], "elements": "O O Si O O Si O O O O Si Si O Si O O Si Si Si O Si O O O Si Si O O O O Si Si O O O O Si O O O O O Si O Si Si O Si O O O O Si O O O O O O O O Si O Si Si Si O O Si O O O O O Hf O O O O O O Hf Hf Hf Hf O Hf Hf O O O O O O O Hf O Hf O O O O O O Hf O Hf Hf O O Hf O Hf O O O O O Hf Hf Hf O O Hf O O O Hf O O O Hf Hf O O Hf O O O O Hf Hf O O Ba Ba O O O O O Mg O Ba Ba Ba Mg O Ba O", "tags": "1001110011011110011100101001010001101000000101000011000101100111111101012112212121111221111122222121122112221122212211111111222211122122121122221111111111111111", "positions_angstrom": [[1.248, 6.532, 17.209], [4.109, 6.675, 7.244], [1.584, 4.051, 7.767], [8.733, 8.073, 13.926], [7.736, 5.779, 10.578], [1.453, 4.498, 10.897], [2.352, 7.379, 5.491], [8.678, 5.124, 7.384], [3.221, 1.692, 10.188], [8.849, 3.615, 9.48], [1.629, 8.667, 6.212], [0.818, 5.965, 15.744], [9.809, 5.388, 16.086], [2.031, 8.38, 9.371], [7.241, 1.448, 11.115], [1.655, 8.47, 7.838], [7.398, 9.168, 8.3], [1.439, 0.31, 13.857], [6.664, 10.456, 10.797], [3.221, 7.849, 12.261], [3.836, 0.393, 6.069], [2.869, 3.189, 7.299], [2.73, -0.096, 14.697], [0.127, 3.354, 7.603], [3.511, 6.73, 11.158], [7.943, 5.652, 6.02], [7.91, 9.407, 5.2], [0.829, 8.312, 10.385], [6.96, 10.434, 7.38], [3.08, 7.149, 9.658], [5.672, 6.67, 7.664], [6.789, 10.482, 5.759], [5.194, 10.15, 5.519], [2.903, 9.731, 9.686], [1.864, 0.515, 12.226], [5.534, 3.272, 6.426], [10.136, 8.468, 14.575], [0.074, 8.82, 5.724], [6.182, 8.06, 8.36], [6.534, 6.389, 6.333], [7.602, 4.289, 5.148], [2.514, 9.981, 5.817], [3.943, 3.288, 6.07], [5.327, 0.166, 9.903], [9.007, 8.393, 5.926], [2.676, 1.895, 11.726], [3.984, 0.674, 7.675], [2.973, 6.073, 6.238], [8.116, 2.613, 7.051], [3.692, 1.853, 5.315], [10.415, 5.098, 11.122], [1.742, 4.355, 9.342], [9.042, 3.619, 7.899], [3.614, 4.779, 5.416], [7.008, 1.477, 5.115], [5.088, 6.244, 11.038], [8.846, 6.849, 5.373], [2.616, 5.394, 11.585], [6.582, 2.733, 13.4], [8.65, 8.45, 7.524], [5.913, 5.393, 8.632], [3.864, 0.463, 9.304], [8.438, 3.666, 11.938], [8.908, 4.633, 10.725], [6.986, 2.84, 11.877], [6.156, 5.308, 10.255], [0.686, 7.2, 14.658], [6.053, 3.819, 10.911], [7.038, 2.917, 5.885], [7.714, 9.675, 9.792], [1.665, 5.462, 6.989], [3.73, 2.244, 12.848], [0.082, 5.661, 23.747], [0.83, 0.606, 17.995], [2.208, 3.893, 19.652], [7.722, 7.402, 21.739], [5.001, 0.406, 21.934], [8.814, 0.522, 18.094], [7.766, 2.15, 23.693], [3.572, 9.213, 20.097], [0.076, 2.161, 23.752], [4.873, 9.334, 18.144], [2.426, 7.373, 19.605], [10.147, 5.507, 18.248], [4.733, 5.483, 18.121], [0.074, 9.163, 23.754], [6.474, 3.901, 23.32], [7.798, 7.453, 19.686], [8.952, 9.254, 20.029], [3.848, 7.455, 18.185], [3.525, 0.406, 18.032], [4.785, 2.264, 16.246], [7.722, 3.899, 21.735], [7.766, 9.147, 23.699], [5.001, 3.906, 21.93], [1.224, 7.412, 23.325], [-0.249, 0.409, 21.936], [2.261, 0.388, 19.583], [2.472, 7.418, 21.738], [6.484, 6.065, 19.111], [0.569, 1.518, 14.403], [7.722, 0.398, 21.74], [5.001, 7.41, 21.932], [4.914, 5.772, 16.248], [4.956, 2.176, 18.237], [-0.251, 7.411, 21.938], [3.886, 2.157, 22.22], [6.472, 7.402, 23.323], [6.454, 8.951, 19.421], [5.993, 6.807, 13.821], [1.222, 0.411, 23.328], [7.771, 5.646, 23.694], [9.137, 2.156, 22.222], [9.117, 7.422, 18.125], [5.325, 2.155, 23.747], [2.517, 9.163, 23.698], [3.598, 2.113, 20.022], [10.017, 9.115, 16.057], [7.433, 3.953, 19.576], [10.059, 9.39, 18.055], [10.112, 2.157, 18.626], [1.069, 2.13, 20.015], [5.41, 8.923, 16.335], [7.438, 0.42, 19.596], [2.472, 3.909, 21.734], [2.522, 5.661, 23.689], [2.52, 2.164, 23.696], [9.139, 5.655, 22.221], [8.827, 3.819, 18.159], [6.051, 3.892, 18.119], [3.634, 5.602, 20.072], [9.135, 9.158, 22.225], [6.471, 0.401, 23.325], [8.843, 2.14, 20.148], [5.328, 5.655, 23.744], [3.889, 5.658, 22.216], [8.883, 5.616, 20.071], [-0.249, 3.906, 21.936], [0.817, 3.731, 18.058], [1.16, 8.924, 19.224], [1.227, 3.909, 23.323], [3.885, 9.159, 22.223], [5.324, 9.154, 23.751], [2.472, 0.415, 21.741], [3.621, 7.722, 14.957], [4.72, 4.465, 13.982], [6.399, 2.184, 19.865], [6.102, 0.498, 18.074], [1.105, 5.739, 19.685], [3.468, 3.854, 18.103], [1.731, 4.848, 15.039], [1.649, 9.009, 11.916], [0.507, 9.453, 13.553], [2.318, 2.35, 16.15], [9.983, 3.649, 13.995], [5.375, 0.603, 14.455], [7.111, 7.942, 12.804], [6.473, 9.629, 12.145], [7.249, 6.95, 15.926], [1.471, 3.053, 11.643]]}, "run_times": ["melt and quench of 2 cells with the learned potential PET-MAD, 64 runs (160 atoms): 1,938 to 5,224 s each on 4 vCPUs (AMD EPYC, Intel Xeon).", "r²SCAN relaxation, 127 runs (160 atoms): 118 to 1,087 s each on 16 vCPUs (AMD EPYC, Intel Xeon).", "HSE06 single point, 4 runs (160 atoms): 480 to 941 s each on 16 vCPUs (AMD EPYC, Intel Xeon)."]}